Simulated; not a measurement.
{"material": "amorphous SiO₂/largely crystalline HfO₂ with an oxide layer of 50% Lu and 50% Tl", "family": "dipole layers between amorphous silica and largely crystalline hafnia", "design": {"dopant": "Tl", "codopant": "Lu", "share": 50}, "added_cations_1e14_per_cm2": {"Lu": 3.63, "Tl": 3.63}, "method": "Learned potentials made this structure. NEP89 quenched the two films, and PET-MAD relaxed them, and then, with every mass set to 25 u, melted the middle of the stack at 5000 K, held it at 3200 K for 4.5 ps, cooled it to 1400 K in 9 ps and then to 100 K, and relaxed it. r²SCAN at 500 eV (PAW, Γ point, dipole correction) then relaxed it for up to 12 steps, towards 0.12 eV/Å. Atoms tagged 0 stayed where the potentials put them, and those tagged 2 moved as one body. The undoped stacks' and crystalline oxides' values were calculated beforehand in the DFT code, with the same PAW files. A threshold shift is the vacuum step of a blank, which is the same stack with a layer of HfO₂, less this stack's.", "check_against_measurements": "This method missed its check: for six elements, differences between mean shifts were 0.32 V off, where 0.25 was allowed and predicting no change gives 0.44. That supports a large change's direction, and not its size. The other quantities are unchecked. No measured shift was compared for Lu. No measured shift was compared for Tl.", "limits": "There is no silicon channel, gate metal or fixed charge, and the layer was put at the interface by hand. The potentials have no explicit long-range electrostatics. PET-MAD's energies favour large dipoles more than r²SCAN's do, so it probably exaggerates differences between layers. The slab's free faces can set its gap. The melt's height is fixed by an assumed volume for each oxide, which the added thickness mostly repeats.", "note": "This is one small glass. Its step scatters from glass to glass by 0.6 to 1.2 V, depending on the layer, so only the mean of many is a prediction. A state's shares are as the DFT code divides it among the atoms, and another division would give other shares.", "zero_of_the_shifts": "The blank only adds HfO₂ to HfO₂, which should shift nothing, yet its vacuum step lies 0.26 ± 0.05 V from that of the stack with no layer, for an unknown cause. So the zero of these shifts is unsure by about that much, and those from the blank were mostly more negative than the measured ones.", "threshold_shift_of_all_cells_V": {"mean": -0.734, "standard_error": 0.084, "cells": 125, "mean_from_the_stack_with_no_layer": -0.454}, "r2SCAN": {"vacuum_step_hafnia_less_silica_eV": 1.191, "slab_gap_eV": 1.966, "highest_filled_state_shares": {"O": 0.95, "Si": 0.0, "Hf": 0.05, "Tl": 0.0, "Lu": 0.0}, "lowest_empty_state_shares": {"O": 0.52, "Si": 0.47, "Hf": 0.0, "Tl": 0.0, "Lu": 0.0}, "threshold_shift_V": -2.542, "largest_force_left_eV_per_angstrom": 0.113, "dopants": {"Lu": {"effective_coordination_number": 5.25, "oxygen_bond_angstrom": 2.227, "share_of_its_oxygens_on_Si": 0.26, "share_of_its_oxygens_on_Hf": 0.74}, "Tl": {"effective_coordination_number": 2.65, "oxygen_bond_angstrom": 2.54, "share_of_its_oxygens_on_Si": 0.1, "share_of_its_oxygens_on_Hf": 0.9}}, "Si_O_Si_bridges": 46, "oxygens_on_one_Si": 4, "O_O_bonds": 0}, "structure_from_the_learned_potentials": {"cell_angstrom": [10.5, 10.5, 29.0], "elements": "O O O O Si O O Si O Si O Si O O O O O Si Si O O Si Si Si O Si O O O Si O O O Si Si O O O Si O Si O O Si O Si O O Si O O O O O Si O O O O O O Si O Si Si O O O Si O O Si O O Hf O O O O O Hf O Hf Hf O O O Hf Hf O Hf Hf O O Hf Hf O O O O O O O O O Hf O O Hf Hf O O O O O O O Hf O O O Hf Hf Hf O Hf Hf O O O Hf O O O Hf O O O Hf O Hf O Hf O Tl Tl Lu O O O Tl Tl Lu Lu O O Lu O O O", "tags": "1110101011001110101010100111111101010000011100000000000110011100111100011122121222121121222221111111221212212122121121211121112222122112211121221111111111111111", "positions_angstrom": [[9.404, 7.524, 14.39], [7.683, 8.424, 9.578], [9.69, 2.488, 12.002], [5.884, 2.443, 5.569], [0.544, 1.79, 11.414], [0.564, 1.267, 5.484], [4.449, 1.056, 11.97], [8.22, 1.629, 8.369], [8.691, 6.082, 9.589], [3.739, 5.232, 10.525], [4.979, 0.571, 7.334], [3.121, 4.092, 7.752], [6.421, 9.656, 11.676], [0.436, 9.113, 9.892], [0.693, 8.134, 12.45], [8.508, 2.124, 5.329], [8.967, 9.239, 11.66], [9.2, 8.319, 5.946], [1.627, 8.842, 8.908], [8.0, 7.351, 5.34], [5.767, 0.972, 9.866], [5.835, 0.018, 8.587], [7.554, 8.593, 11.185], [1.862, 1.843, 8.846], [3.276, 1.653, 5.7], [4.386, 7.757, 9.135], [8.385, 2.124, 9.864], [3.045, 5.056, 9.047], [9.713, 6.039, 12.034], [10.354, 6.932, 13.255], [7.838, 4.3, 11.378], [2.783, 5.628, 11.73], [7.012, 6.582, 7.617], [8.371, 5.824, 11.184], [3.934, 6.487, 6.239], [2.978, 8.518, 9.63], [9.583, 1.3, 7.566], [5.411, 6.386, 5.544], [4.66, 1.943, 6.519], [0.157, 7.94, 5.297], [6.974, 6.236, 6.016], [0.63, 0.239, 11.954], [3.06, 1.786, 9.922], [8.202, 2.71, 11.346], [1.915, 0.639, 7.754], [9.534, 1.0, 5.962], [1.792, 3.168, 7.884], [2.84, 7.321, 5.379], [8.152, 7.243, 8.577], [7.395, 0.229, 8.181], [2.162, 9.77, 5.494], [4.149, 7.168, 7.68], [7.429, 4.682, 5.698], [3.195, 5.057, 6.464], [1.643, 8.293, 5.876], [3.847, 3.106, 13.087], [0.713, 5.866, 14.113], [9.048, 9.944, 5.695], [7.467, 2.858, 7.611], [7.367, 7.046, 11.702], [4.389, 3.756, 10.784], [5.927, 0.726, 11.45], [4.41, 3.12, 7.608], [1.981, 0.748, 6.109], [3.589, 2.456, 11.531], [0.531, 1.723, 9.787], [5.354, 9.025, 8.956], [1.842, 2.602, 11.952], [7.337, 3.072, 6.003], [9.196, 7.953, 7.549], [1.437, 8.235, 7.473], [0.067, 9.292, 11.525], [4.792, 4.17, 17.271], [9.857, 3.972, 16.774], [2.274, 0.546, 23.275], [0.522, 6.944, 23.699], [4.554, 1.222, 15.666], [2.278, 9.792, 21.691], [2.326, 1.462, 17.573], [5.775, 9.8, 21.688], [9.274, 0.547, 23.273], [5.775, 7.273, 21.888], [9.451, 0.092, 19.452], [5.774, 0.55, 23.272], [7.353, 8.602, 20.058], [6.449, 4.405, 15.016], [5.774, 2.023, 21.882], [6.432, 5.52, 16.63], [7.526, 8.386, 22.171], [7.525, 4.504, 23.644], [5.774, 5.799, 23.276], [0.526, 3.132, 22.173], [4.026, 4.503, 23.648], [0.476, 3.357, 20.052], [8.249, 7.349, 18.735], [2.966, 5.239, 16.824], [1.268, 6.313, 17.117], [1.975, 3.943, 18.193], [9.561, 5.791, 18.984], [3.071, 9.167, 17.678], [0.525, 4.502, 23.644], [9.275, 7.268, 21.878], [7.675, 0.744, 19.884], [7.528, 6.946, 23.698], [3.982, 3.219, 20.027], [7.526, 3.136, 22.17], [2.275, 7.265, 21.885], [0.952, 0.539, 19.722], [4.024, 8.384, 22.175], [9.146, 3.707, 18.921], [7.525, 9.754, 23.646], [0.523, 9.752, 23.642], [8.103, 6.773, 16.732], [2.275, 2.015, 21.884], [3.287, 6.235, 18.708], [5.664, 1.614, 18.378], [4.023, 6.945, 23.703], [4.644, 7.65, 18.319], [9.276, 2.018, 21.884], [3.722, 0.576, 19.569], [4.07, 8.528, 20.095], [2.275, 9.486, 19.552], [4.024, 3.136, 22.173], [5.982, 10.362, 19.741], [9.648, 1.8, 18.236], [2.246, 2.312, 19.463], [2.274, 5.796, 23.277], [5.774, 4.551, 21.69], [4.024, 1.695, 23.699], [4.026, 9.754, 23.648], [4.153, 0.464, 17.4], [7.524, 1.697, 23.697], [9.272, 9.796, 21.688], [0.837, 8.112, 19.975], [5.752, 3.448, 19.027], [9.276, 4.545, 21.687], [0.525, 1.693, 23.702], [4.763, 6.774, 16.484], [0.783, 2.49, 16.626], [9.193, 9.085, 18.162], [9.274, 5.798, 23.271], [7.523, 3.345, 20.054], [0.526, 8.382, 22.17], [2.277, 4.544, 21.692], [7.898, 2.33, 15.792], [1.886, 10.188, 14.728], [2.196, 4.462, 13.442], [6.338, 6.544, 18.634], [7.054, 1.776, 12.044], [0.221, 1.166, 15.364], [4.562, 7.272, 13.912], [8.4, 9.457, 15.655], [4.628, 3.235, 15.0], [10.046, 5.99, 16.05], [5.645, 9.504, 17.943], [7.366, 4.09, 17.747], [1.311, 5.846, 19.448], [3.588, 5.299, 14.803], [4.73, 6.588, 10.196], [2.111, 3.555, 15.566]]}, "structure_after_r2SCAN": {"cell_angstrom": [10.5, 10.5, 29.0], "elements": "O O O O Si O O Si O Si O Si O O O O O Si Si O O Si Si Si O Si O O O Si O O O Si Si O O O Si O Si O O Si O Si O O Si O O O O O Si O O O O O O Si O Si Si O O O Si O O Si O O Hf O O O O O Hf O Hf Hf O O O Hf Hf O Hf Hf O O Hf Hf O O O O O O O O O Hf O O Hf Hf O O O O O O O Hf O O O Hf Hf Hf O Hf Hf O O O Hf O O O Hf O O O Hf O Hf O Hf O Tl Tl Lu O O O Tl Tl Lu Lu O O Lu O O O", "tags": "1110101011001110101010100111111101010000011100000000000110011100111100011122121222121121222221111111221212212122121121211121112222122112211121221111111111111111", "positions_angstrom": [[9.509, 7.59, 14.287], [7.671, 8.424, 9.569], [9.715, 2.499, 11.994], [5.884, 2.443, 5.569], [0.586, 1.821, 11.429], [0.564, 1.267, 5.484], [4.448, 1.041, 11.935], [8.22, 1.629, 8.369], [8.716, 6.092, 9.576], [3.795, 5.222, 10.488], [4.979, 0.571, 7.334], [3.121, 4.092, 7.752], [6.455, 9.675, 11.655], [0.444, 9.145, 9.865], [0.776, 8.145, 12.345], [8.508, 2.124, 5.329], [9.0, 9.279, 11.625], [9.2, 8.319, 5.946], [1.637, 8.788, 8.928], [8.0, 7.351, 5.34], [5.783, 0.98, 9.857], [5.835, 0.018, 8.587], [7.589, 8.607, 11.182], [1.862, 1.843, 8.846], [3.276, 1.653, 5.7], [4.411, 7.738, 9.139], [8.4, 2.129, 9.856], [3.056, 5.07, 9.026], [9.794, 6.038, 11.987], [10.452, 6.956, 13.183], [7.88, 4.315, 11.365], [2.838, 5.641, 11.67], [7.012, 6.582, 7.617], [8.425, 5.837, 11.183], [3.934, 6.487, 6.239], [2.98, 8.437, 9.645], [9.583, 1.3, 7.566], [5.411, 6.386, 5.544], [4.66, 1.943, 6.519], [0.157, 7.94, 5.297], [6.974, 6.236, 6.016], [0.669, 0.265, 11.938], [3.078, 1.784, 9.896], [8.23, 2.723, 11.342], [1.915, 0.639, 7.754], [9.534, 1.0, 5.962], [1.792, 3.168, 7.884], [2.84, 7.321, 5.379], [8.152, 7.243, 8.577], [7.395, 0.229, 8.181], [2.162, 9.77, 5.494], [4.149, 7.168, 7.68], [7.429, 4.682, 5.698], [3.195, 5.057, 6.464], [1.643, 8.293, 5.876], [3.978, 3.158, 13.023], [0.848, 5.933, 14.046], [9.048, 9.944, 5.695], [7.467, 2.858, 7.611], [7.432, 7.062, 11.705], [4.435, 3.74, 10.697], [5.943, 0.738, 11.446], [4.41, 3.12, 7.608], [1.981, 0.748, 6.109], [3.636, 2.477, 11.514], [0.544, 1.763, 9.796], [5.338, 9.032, 8.94], [1.901, 2.625, 11.945], [7.337, 3.072, 6.003], [9.196, 7.953, 7.549], [1.437, 8.235, 7.473], [0.099, 9.328, 11.508], [5.114, 4.39, 17.137], [10.182, 4.158, 16.646], [2.6, 0.78, 23.141], [0.848, 7.178, 23.565], [4.837, 1.434, 15.534], [2.604, 10.026, 21.556], [2.639, 1.667, 17.473], [6.101, 10.034, 21.553], [9.599, 0.781, 23.139], [6.101, 7.506, 21.754], [9.766, 0.276, 19.352], [6.1, 0.783, 23.137], [7.666, 8.826, 19.928], [6.734, 4.648, 14.87], [6.1, 2.256, 21.747], [6.726, 5.724, 16.504], [7.852, 8.62, 22.037], [7.851, 4.738, 23.51], [6.1, 6.033, 23.142], [0.852, 3.366, 22.039], [4.352, 4.737, 23.513], [0.786, 3.571, 19.925], [8.555, 7.553, 18.643], [3.256, 5.442, 16.723], [1.602, 6.543, 16.963], [2.306, 4.175, 18.11], [9.904, 6.001, 18.797], [3.388, 9.398, 17.539], [0.85, 4.736, 23.51], [9.601, 7.502, 21.744], [8.005, 0.965, 19.746], [7.854, 7.18, 23.564], [4.314, 3.434, 19.898], [7.851, 3.37, 22.036], [2.6, 7.499, 21.75], [1.264, 0.751, 19.599], [4.349, 8.618, 22.04], [9.478, 3.914, 18.807], [7.851, 9.988, 23.512], [0.849, 9.985, 23.507], [8.369, 7.03, 16.65], [2.601, 2.249, 21.749], [3.601, 6.459, 18.589], [5.983, 1.848, 18.255], [4.348, 7.179, 23.569], [4.955, 7.872, 18.193], [9.602, 2.252, 21.749], [4.041, 0.794, 19.442], [4.399, 8.758, 19.954], [2.592, 9.712, 19.422], [4.35, 3.369, 22.038], [6.302, 10.596, 19.615], [9.983, 2.006, 18.1], [2.572, 2.529, 19.361], [2.6, 6.029, 23.142], [6.1, 4.784, 21.555], [4.35, 1.929, 23.565], [4.352, 9.987, 23.514], [4.48, 0.69, 17.286], [7.849, 1.93, 23.562], [9.598, 10.029, 21.554], [1.152, 8.34, 19.84], [6.077, 3.684, 18.914], [9.601, 4.779, 21.552], [0.85, 1.927, 23.568], [5.065, 6.987, 16.344], [1.082, 2.65, 16.541], [9.48, 9.292, 18.038], [9.6, 6.032, 23.136], [7.85, 3.569, 19.916], [0.851, 8.615, 22.036], [2.603, 4.778, 21.557], [8.223, 2.513, 15.755], [2.248, 10.388, 14.619], [2.347, 4.531, 13.45], [6.632, 6.738, 18.524], [7.061, 1.805, 12.024], [0.602, 1.443, 15.149], [4.732, 7.47, 13.859], [8.486, 9.517, 15.581], [4.927, 3.451, 14.887], [10.31, 6.188, 16.038], [5.965, 9.723, 17.809], [7.693, 4.301, 17.604], [1.659, 6.05, 19.384], [3.834, 5.473, 14.651], [4.812, 6.553, 10.148], [2.464, 3.729, 15.535]]}, "run_times": ["melt and quench of 2 cells with the learned potential PET-MAD, 64 runs (160 atoms): 1,968 to 5,215 s each on 4 vCPUs (AMD EPYC, Intel Xeon).", "r²SCAN relaxation, 125 runs (160 atoms): 128 to 1,288 s each on 16 vCPUs (AMD EPYC, Intel Xeon).", "HSE06 single point, 4 runs (160 atoms): 514 to 918 s each on 16 vCPUs (AMD EPYC, Intel Xeon)."]}